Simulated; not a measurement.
{"formula": "CrMnRuSi", "space_group": "I-4m2", "property": "plasma frequency and Fermi velocity", "method": {"name": "r²SCAN", "program": "The DFT code and BoltzTraP2 26.3.1", "known_error": "In our tests on 28 metals, its plasma frequencies missed the measured ones by 13% in the median and were mostly too high, most of all in the magnets Fe and FeSn, at 1.7 and 2.6 times the measured."}, "notes": ["BoltzTraP2 interpolated the bands from 593 irreducible k-points. The sums over the Fermi surface are at 300 K, without spin–orbit coupling. The plasma frequency is Drude's, unscreened. All electrons are taken to have one mean free path λ, which isn't calculated. Correlations that make electrons heavier are left out.", "These are the figures of the magnetic order that is given, and can change much with that order.", "The remaining notes are on the crystal's structure and ground state.", "r²SCAN puts the magnetic metals Cr, Fe and Co too low in energy beside many of their compounds, so one that has been made can seem unstable, most of all where that element is among its competing phases.", "r²SCAN can give a metal moments that are too large, or that the real one lacks, and can choose the wrong order."], "values": {"plasma_frequency_eV": 3.6, "rms_fermi_velocity_1e5_m_per_s": 3.89, "resistivity_times_mean_free_path_1e-16_ohm_m2": 16.1, "lowest_plasma_frequency_eV": 3.11, "highest_plasma_frequency_eV": 4.43, "resistivity_times_mean_free_path_along_best_axis_1e-16_ohm_m2": 12.0, "resistivity_times_mean_free_path_along_worst_axis_1e-16_ohm_m2": 19.4, "spin_polarisation_of_current_percent": -13}, "structure": {"cell": {"a": 3.719, "c": 7.516}, "sites": [["Cr", "2a", 0, 0, 0], ["Mn", "2c", 0, 0.5, 0.25], ["Ru", "2d", 0, 0.5, 0.75], ["Si", "2b", 0, 0, 0.5]], "relaxed_in": "r²SCAN", "starting_structure": "a calculated one from the Open Quantum Materials Database"}, "ground_state": {"method": "r²SCAN", "program": "dft", "energy_above_hull_meV_per_atom": 101, "magnetic_order": "ferrimagnetic"}, "notes_on_the_results": {"notes": ["The plasma frequency is 3.11 eV in the ab plane and 4.43 along c, with a root mean square of 3.60.", "The resistivity times λ is 19.4 × 10⁻¹⁶ Ω m² in the ab plane and 12.0 along c, with a harmonic mean of 16.1.", "The mean plasma frequency is 2.37 eV for the majority spin and 2.71 eV for the minority spin, which add in squares. In these sums the two spins have 0.13 and 0.29 states per eV and atom, with root-mean-square velocities of 4.59 and 3.53 × 10⁵ m/s. With one relaxation time, the current's spin polarisation is 13%, in favour of the minority spin.", "The remaining notes are on the crystal's structure and ground state.", "The crystal's relaxation began in space group F-43m with 4 atoms in the primitive cell, and didn't keep that symmetry."]}, "run_times": {"this_property": ["r²SCAN single point with band energies, 3 runs (4 atoms, 1,944 k-points, spin-polarised): from 50 s (bands at 258 k-points) to 2.3 min (bands at 320 k-points) on 4 vCPUs (Intel Xeon), summing to 4.2 min.", "BoltzTraP2, band interpolation and Boltzmann transport, 2 runs (4 atoms, 8 bands): 10 s (258 irreducible k-points) and 15 s (593 irreducible k-points) on 4 vCPUs (Intel Xeon).", "Together these used 19 vCPU-minutes."]}}